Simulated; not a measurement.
{"formula": "Fe7Co4Ga", "space_group": "P-1", "property": "relaxed structure and formation energy", "method": {"name": "r²SCAN", "program": "dft", "known_error": "On magnetic metals in our tests, it missed measured formation enthalpies by 0.08 eV per atom and volumes by 2% on average. Its competing phases and elements may have used any of our builds. Put on one zero, their energies agreed within 0.13 meV per atom in nine of ten, but about one magnetic run in fifty ended in another state."}, "notes": ["A learned potential took the relaxation's first steps, and DFT finished it. No distortion of lower symmetry was looked for, except any that an order of spins or orbitals brings, so the crystal may be unstable against one.", "The hull is built from a list of measured and predicted phases of these elements, in the same method. Most of those were relaxed by a learned potential and then loosely by DFT, which in a few left the potential's cell as it was.", "In our tests the cohesive energies of 22 transition metals missed by 0.4 eV per atom on average, and a compound carries its elements' errors in proportion.", "The states at the Fermi level are averaged over about 0.1 eV.", "A label such as Fe1 counts that element's sites, in the structure's order.", "The formation energy is relative to ferromagnetic bcc Fe, ferromagnetic fcc Co (lower in r²SCAN than its usual form) and α-Ga.", "Our list of phases has no other structure of this formula, so none was compared.", "r²SCAN puts the magnetic metals Cr, Fe and Co too low in energy beside many of their compounds, so one that has been made can seem unstable, most of all where that element is among its competing phases. In our tests, the formation energies of CoSb, Co₂P, Zr₂Co, HfCo₂, FeGe, FeSi and Cr₃Si lay about 0.1 to 0.2 eV per atom above measured ones, but those of Pt's alloys with Cr or Fe (CrPt₃, FePt, FePt₃ and Fe₃Pt) lay about as far below.", "r²SCAN can give a metal moments that are too large, or that the real one lacks, and can choose the wrong order."], "structure": {"cell": {"a": 4.729, "b": 4.953, "c": 6.227, "alpha": 82.3, "beta": 77.84, "gamma": 80.12}, "sites": [["Fe", "1a", 0, 0, 0], ["Fe", "2i", 0.1741, 0.5838, 0.3382], ["Fe", "2i", 0.3362, 0.1688, 0.6647], ["Fe", "2i", 0.4939, 0.7537, 0.9938], ["Co", "2i", 0.1657, 0.0846, 0.3332], ["Co", "2i", 0.3362, 0.6718, 0.661], ["Ga", "1c", 0, 0.5, 0]], "relaxed_in": "r²SCAN", "before_relaxation": {"source": "a calculated one from the Alexandria database", "space_group": "P-1", "cell": {"a": 4.743, "b": 4.952, "c": 6.227, "alpha": 82.81, "beta": 77.48, "gamma": 80.12}, "sites": [["Fe", "1a", 0, 0, 0], ["Fe", "2i", 0.1716, 0.5823, 0.3382], ["Fe", "2i", 0.3315, 0.1699, 0.6675], ["Fe", "2i", 0.4929, 0.7529, 0.9973], ["Co", "2i", 0.1716, 0.0822, 0.3341], ["Co", "2i", 0.3374, 0.6729, 0.6596], ["Ga", "1c", 0, 0.5, 0]]}}, "values": {"formation_energy_eV_per_atom": -0.137, "energy_above_hull_meV_per_atom": 53, "cohesive_energy_eV_per_atom": 4.67, "band_gap_eV": 0.0, "states_at_fermi_level_per_eV_per_atom": 0.42, "unenhanced_sommerfeld_coefficient_mJ_per_K2_per_mol_of_atoms": 0.99, "density_g_per_cm3": 8.27, "volume_Å3_per_atom": 11.65, "magnetic_order": "ferromagnetic", "kind_of_order_is_decided_in_this_method": true, "net_moment_μB_per_formula_unit": 26.35, "dimensions_of_bonding": 3, "is_polar": false, "nearest_neighbours_Å": {"Fe–Co": 2.41, "Fe–Fe": 2.44, "Fe–Ga": 2.48}, "neighbours": {"Fe1": "8 Fe (4 at 2.44 to 2.49 and 4 at 2.88 to 2.89 Å), 4 Co (2 at 2.47 and 2 at 2.87 Å) and 2 Ga at 2.48 Å", "Fe2": "6 Co (4 at 2.41 to 2.48 and 2 at 2.84 to 2.91 Å), 7 Fe at 2.47 to 2.89 Å and 1 Ga at 2.52 Å", "Fe3": "6 Co (5 at 2.41 to 2.49 and 1 at 2.87 Å), 7 Fe at 2.49 to 2.85 Å and 1 Ga at 2.86 Å", "Fe4": "8 Fe at 2.44 to 2.88 Å, 4 Co (2 at 2.45, 1 at 2.87 and 1 at 2.94 Å) and 2 Ga at 2.51 and 2.83 Å", "Co1": "9 Fe (6 at 2.45 to 2.48 and 3 at 2.84 to 2.87 Å), 4 Co (2 at 2.47 and 2 at 2.83 Å) and 1 Ga at 2.85 Å", "Co2": "9 Fe (6 at 2.41 to 2.49 and 3 at 2.87 to 2.94 Å), 4 Co (1 at 2.47 and 3 at 2.83 Å) and 1 Ga at 2.51 Å", "Ga": "10 Fe (6 at 2.48 to 2.52 and 4 at 2.83 to 2.86 Å) and 4 Co (2 at 2.51 and 2 at 2.85 Å)"}, "lowest_mixture_of_other_formulas": [{"formula": "Fe9Co7", "space_group": "Pm-3m", "share_of_atoms": 0.627, "formation_energy_eV_per_atom": -0.205, "structure_is_from": "the Materials Project"}, {"formula": "Fe3Ga", "space_group": "Pm-3m", "share_of_atoms": 0.255, "formation_energy_eV_per_atom": -0.126, "structure_is_from": "the Materials Project"}, {"formula": "Fe2Co3Ga", "space_group": "P-3m1", "share_of_atoms": 0.118, "formation_energy_eV_per_atom": -0.25, "structure_is_from": "Alexandria"}], "energy_above_that_mixture_meV_per_atom": 53}, "run_times": {"relaxation_and_ground_state": ["The learned potential PET-OMat, first guess at the structure, which DFT may not use (12 atoms): 9 s on 4 vCPUs (AMD EPYC).", "r²SCAN single point, 24 runs: from 15 s (12 atoms, 75 k-points, spin-polarised) to 3.8 min (24 atoms, 168 k-points, spin-polarised, light settings) on 4 vCPUs, summing to 29 min.", "r²SCAN single point, 22 runs (spin-polarised): from 14 s to 52 s (both of those: 12 atoms, 336 k-points, light settings) on 16 vCPUs, summing to 9.6 min.", "r²SCAN single point, 4 runs (spin-polarised, light settings): from 3 s (12 atoms, 336 k-points) to 4 s (48 atoms, 96 k-points) on one H100 GPU, summing to 15 s.", "r²SCAN relaxation, 2 runs (12 atoms, 288 k-points, spin-polarised): 5 s (6 steps) and 6 s (7 steps) on one H100 GPU.", "r²SCAN relaxation (12 atoms, 288 k-points, spin-polarised, 7 steps): 49 s on 16 vCPUs (Intel Xeon).", "r²SCAN single point, with its SCF unconverged, 3 runs (12 atoms, 336 k-points, spin-polarised, light settings): 8.9 to 18 min each on 4 vCPUs, summing to 37 min.", "r²SCAN single point, with its SCF unconverged (12 atoms, 336 k-points, spin-polarised, light settings): 2.9 min on 16 vCPUs (AMD EPYC).", "r²SCAN single point, 3 runs (12 atoms, 336 k-points, spin-polarised, light settings): 2.1 to 7.1 min each on 32 vCPUs, summing to 12 min.", "r²SCAN single point (12 atoms, 336 k-points, spin-polarised, light settings): 2.7 min on one H100 GPU.", "r²SCAN single point, 2 runs (12 atoms, 336 k-points, spin-polarised, light settings): 4.2 to 8.0 min each on 4 vCPUs (AMD EPYC 9R45).", "r²SCAN single point with band energies (12 atoms, 660 k-points, bands at 268 k-points, spin-polarised): 42 s on 16 vCPUs (AMD EPYC).", "r²SCAN single point with band energies, 2 runs (12 atoms, 660 k-points, bands at 268 k-points, spin-polarised): 5 s each on one H100 GPU.", "Together these used 16 vCPU-hours and 3.3 min of an H100."]}}